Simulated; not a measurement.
{"formula": "CaLa4Ru", "space_group": "P2_1/m", "property": "magnetic ground state among collinear orders", "method": {"name": "r²SCAN", "program": "dft", "known_error": "On metals with no moment on V to Ni or in an f shell in our tests, it told rightly whether a magnet has a net moment or is an antiferromagnet in 4 of 7, gave moments to 7 of 18 that have no magnetic order, and made weak magnets' moments several times too large. Its competing phases and elements may have used any of our builds. Put on one zero, their energies agreed within 0.13 meV per atom in nine of ten, but about one magnetic run in fifty ended in another state."}, "notes": ["The moments are spins alone, and a site's is that within a sphere whose radius is about 0.4 of its atom's shortest bond.", "A label such as La1 counts that element's sites, in the structure's order."], "caution": "Some of these results are doubtful; see the notes after them.", "structure": {"cell": {"a": 6.311, "b": 7.347, "c": 9.479, "beta": 102.75}, "sites": [["Ca", "2e", 0.2014, 0.25, 0.4411], ["La", "2e", 0.1142, 0.25, 0.0522], ["La", "2e", 0.7795, 0.25, 0.684], ["La", "4f", 0.3596, 0.5123, 0.8015], ["Ru", "2e", 0.6753, 0.25, 0.9505]], "relaxed_in": "r²SCAN", "starting_structure": "a calculated one from the Alexandria database"}, "values": {"magnetic_order": "ferromagnetic", "kind_of_order_is_decided_in_this_method": true, "net_moment_μB_per_formula_unit": 0.27, "magnetisation_T": 0.015, "site_moments_μB": {"La1": 0.03}, "spin_polarisation_at_fermi_level_percent": -11, "list_of_orders": [{"order": "parallel spins", "energy_meV_per_magnetic_atom": 0}, {"order": "no moments", "energy_meV_per_magnetic_atom": 10.0}]}, "ground_state": {"method": "r²SCAN", "program": "dft", "energy_above_hull_meV_per_atom": 103}, "notes_on_the_results": {"notes": ["By their coarse meshes of k-points, the list's energies can be several meV off.", "The polarisation is averaged over about 0.1 eV, and is negative since it favours the minority spin.", "DFT often gives a metal weak moments that the real one lacks, so this one's may not be real.", "This is the lowest state found from 11 collinear starts. The list's distances and energies, per magnetic atom, are from rougher runs with fewer k-points, on the structure relaxed from parallel spins. With the two compared states relaxed and with the full k-points, the best other state lies 5.6 meV per magnetic atom higher. Most of the moment lies outside the spheres of the atoms that count as magnetic, so these energies aren't couplings between those atoms' spins. The atoms that count as magnetic here are 3/4 of the La."]}}